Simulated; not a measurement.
{"formula": "Ni2MnSi", "space_group": "Fm-3m", "property": "magnetocrystalline anisotropy and orbital moments", "method": {"name": "r²SCAN with spin–orbit coupling, by second variation with a local stand-in for r²SCAN's exchange–correlation kernel in the spins' response", "program": "dft", "known_error": "We haven't tested its orbital moments against measurements."}, "notes": ["Orbital moments are means over a site's atoms, within atomic spheres, in second variation, and positive where parallel to the atom's spin.", "The finest k-mesh has 729 points, with 39 empty bands and a smearing of 0.1 eV.", "The remaining notes are on the crystal's structure and ground state.", "r²SCAN can give a metal moments that are too large, or that the real one lacks, and can choose the wrong order."], "values": {"anisotropy_constant_MJ_per_m3": null, "spin_magnetisation_T": 1.11, "orbital_moments_μB": {"spins along a": {"Ni": 0.02, "Mn": 0.013}}}, "structure": {"cell": {"a": 5.663}, "sites": [["Ni", "8c", 0.25, 0.25, 0.25], ["Mn", "4a", 0, 0, 0], ["Si", "4b", 0.5, 0.5, 0.5]], "relaxed_in": "r²SCAN", "starting_structure": "a calculated one from the Open Quantum Materials Database"}, "ground_state": {"method": "r²SCAN", "program": "dft", "energy_above_hull_meV_per_atom": 74, "magnetic_order": "ferromagnetic"}, "notes_on_the_results": {"notes": ["Spin–orbit coupling is added to the collinear state by second variation. In r²SCAN the spin moments within atomic spheres are Ni 0.34, Mn 3.58 μB.", "The crystal and its order are cubic, so to second order in the coupling no direction is favoured. The fourth-order constant that is left isn't calculated. In a metal it is usually some hundredths of a MJ/m³, but can be much more where an atom has a large orbital moment."]}, "run_times": {"this_property": ["r²SCAN single point with force-theorem magnetic anisotropy (4 atoms, 9×9×9 k-mesh, spin-polarised): 16 s on 4 vCPUs (Intel Xeon)."]}}